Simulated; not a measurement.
{"formula": "Co2RhSi2", "space_group": "P4/mbm", "property": "Bader charges", "method": {"name": "r²SCAN, with Bader's analysis of the density", "program": "our DFT code", "known_error": "In our tests on over 100 crystals, our DFT code's and VASP's mean charges of an element differed by 0.01 e in the median, and by about 0.3 e at most, in perchlorates, where our DFT code's match a calculation with all the electrons."}, "notes": ["A Bader charge is not an oxidation state: in a salt it's usually smaller, and in an alloy it also counts how the atoms share the space.", "Our own script averages the atoms' charges, and gives any maximum of the density on a bond between two like atoms of a non-metal or metalloid to those atoms.", "Electrons between the atoms, as in an electride, count as an atom's unless the density has a maximum there.", "The remaining notes are on the crystal's structure and ground state.", "r²SCAN puts the magnetic metals Cr, Fe and Co too low in energy beside many of their compounds, so one that has been made can seem unstable, most of all where that element is among its competing phases.", "r²SCAN can give a metal moments that are too large, or that the real one lacks, and can choose the wrong order."], "values": {"mean_charges_e": {"Co": -0.36, "Rh": -0.38, "Si": 0.55}, "mean_basin_volumes_Å3": {"Co": 10.8, "Rh": 15.0, "Si": 10.0}}, "structure": {"cell": {"a": 6.536, "c": 2.656}, "sites": [["Co", "4g", 0.1442, 0.6442, 0], ["Rh", "2b", 0, 0, 0.5], ["Si", "4h", 0.3501, 0.8501, 0.5]], "relaxed_in": "r²SCAN", "starting_structure": "a calculated one from the Alexandria database"}, "ground_state": {"method": "r²SCAN", "program": "our DFT code", "energy_above_hull_meV_per_atom": 129, "magnetic_order": "antiferromagnetic"}, "run_times": {"this_property": ["Our DFT code, r²SCAN single point with Bader charges (10 atoms, 792 k-points, spin-polarised): 51 s on 16 vCPUs (Intel Xeon)."]}}